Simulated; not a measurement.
{"formula": "VSi2O6", "space_group": "C2/c", "property": "infrared spectrum", "method": {"name": "r²SCAN+U (U = 1 eV on V), from the harmonic vibrations at Γ and the Born charges, with those charges from Berry phases, and with the electronic permittivity in HSE06", "program": "dft", "known_error": "In our tests of r²SCAN on 200 measured infrared and Raman lines of 41 crystals, half of the frequencies were within 1.6% and nine in ten within 7%, soft ones worst, but no intensity was compared with a measurement; none of those tests was on a magnet."}, "notes": ["In our tests HSE06's electronic permittivity was 5% below the measured one in MnO, and 7 to 25% below PBEsol+U's in four oxides.", "By symmetry, the optical modes are 13Ag + 14Bg, seen in Raman spectra alone; and 12Au + 12Bu, seen in infrared spectra alone.", "Only a few kinds of bond are examined in naming a mode's motion, so it may also stretch others.", "The lines are at their harmonic, transverse frequencies, and a negative one is imaginary. Stability away from Γ wasn't calculated. Intensities are areas, averaged over directions and for a mole of the formula as it's written. A relative one has the largest as 100, and is null where symmetry forbids the line. Brackets give the direction of the field that is absorbed. Only the main shares of the kinetic energy are given.", "The remaining notes are on the crystal's structure and ground state.", "r²SCAN+U can choose the wrong magnetic order, or give one to a crystal that really has none.", "A U can give moments to a compound with one d electron that really has none, as it does the metal SrVO₃, and VO₂, whose ions really pair."], "caution": "Some of these results are doubtful; see the notes after them.", "values": {"infrared_active_lines": 24, "strongest_line_cm-1": null, "as_calculated_for_the_unstable_structure": {"strongest_line_cm-1": 814, "its_intensity_km_per_mol": 2174, "total_intensity_km_per_mol": 12047, "highest_polar_longitudinal_frequency_cm-1": 1218, "lines": [{"frequency_cm-1": -230, "symmetry": "Bg", "relative_intensity": null, "raman_active": true, "kinetic_energy": "O 55%, V 34%"}, {"frequency_cm-1": -141, "symmetry": "Bu (⊥ b)", "relative_intensity": 68, "raman_active": false, "kinetic_energy": "V 60%, O 25%"}, {"frequency_cm-1": 108, "symmetry": "Bu (⊥ b)", "relative_intensity": 1, "raman_active": false, "kinetic_energy": "O 94%"}, {"frequency_cm-1": 118, "symmetry": "Bg", "relative_intensity": null, "raman_active": true, "kinetic_energy": "O 59%, Si 35%"}, {"frequency_cm-1": 125, "symmetry": "Ag", "relative_intensity": null, "raman_active": true, "kinetic_energy": "O 85%, Si 15%"}, {"frequency_cm-1": 181, "symmetry": "Ag", "relative_intensity": null, "raman_active": true, "kinetic_energy": "O 66%, Si 34%"}, {"frequency_cm-1": 200, "symmetry": "Bg", "relative_intensity": null, "raman_active": true, "kinetic_energy": "V 51%, O 45%"}, {"frequency_cm-1": 214, "symmetry": "Ag", "relative_intensity": null, "raman_active": true, "kinetic_energy": "O 44%, Si 32%, V 24%"}, {"frequency_cm-1": 221, "symmetry": "Au (∥ b)", "relative_intensity": 4, "raman_active": false, "kinetic_energy": "O 56%, V 25%, Si 19%"}, {"frequency_cm-1": 235, "symmetry": "Bu (⊥ b)", "relative_intensity": 0, "raman_active": false, "kinetic_energy": "O 88%"}, {"frequency_cm-1": 249, "symmetry": "Ag", "relative_intensity": null, "raman_active": true, "kinetic_energy": "V 46%, O 37%, Si 16%"}, {"frequency_cm-1": 255, "symmetry": "Au (∥ b)", "relative_intensity": 0, "raman_active": false, "kinetic_energy": "O 88%"}, {"frequency_cm-1": 260, "symmetry": "Bg", "relative_intensity": null, "raman_active": true, "kinetic_energy": "O 68%, V 29%"}, {"frequency_cm-1": 277, "symmetry": "Bu (⊥ b)", "relative_intensity": 10, "raman_active": false, "kinetic_energy": "O 64%, V 27%"}, {"frequency_cm-1": 294, "symmetry": "Bg", "relative_intensity": null, "raman_active": true, "kinetic_energy": "O 90%"}, {"frequency_cm-1": 296, "symmetry": "Au (∥ b)", "relative_intensity": 0, "raman_active": false, "kinetic_energy": "O 90%"}, {"frequency_cm-1": 312, "symmetry": "Bg", "relative_intensity": null, "raman_active": true, "kinetic_energy": "O 60%, V 29%"}, {"frequency_cm-1": 341, "symmetry": "Bu (⊥ b)", "relative_intensity": 9, "raman_active": false, "kinetic_energy": "O 74%, Si 16%"}, {"frequency_cm-1": 352, "symmetry": "Bg", "relative_intensity": null, "raman_active": true, "kinetic_energy": "O 73%, V 15%"}, {"frequency_cm-1": 353, "symmetry": "Ag", "relative_intensity": null, "raman_active": true, "kinetic_energy": "O 87%"}, {"frequency_cm-1": 375, "symmetry": "Au (∥ b)", "relative_intensity": 1, "raman_active": false, "kinetic_energy": "O 71%, Si 28%"}, {"frequency_cm-1": 389, "symmetry": "Ag", "relative_intensity": null, "raman_active": true, "kinetic_energy": "O 92%"}, {"frequency_cm-1": 391, "symmetry": "Ag", "relative_intensity": null, "raman_active": true, "kinetic_energy": "O 84%"}, {"frequency_cm-1": 409, "symmetry": "Au (∥ b)", "relative_intensity": 33, "raman_active": false, "kinetic_energy": "O 84%"}, {"frequency_cm-1": 418, "symmetry": "Bu (⊥ b)", "relative_intensity": 21, "raman_active": false, "kinetic_energy": "O 75%"}, {"frequency_cm-1": 435, "symmetry": "Bu (⊥ b)", "relative_intensity": 43, "raman_active": false, "kinetic_energy": "O 75%, Si 19%"}, {"frequency_cm-1": 466, "symmetry": "Bg", "relative_intensity": null, "raman_active": true, "kinetic_energy": "O 51%, Si 41%"}, {"frequency_cm-1": 470, "symmetry": "Au (∥ b)", "relative_intensity": 8, "raman_active": false, "kinetic_energy": "O 76%, Si 19%"}, {"frequency_cm-1": 501, "symmetry": "Bg", "relative_intensity": null, "raman_active": true, "kinetic_energy": "O 91%"}, {"frequency_cm-1": 502, "symmetry": "Ag", "relative_intensity": null, "raman_active": true, "kinetic_energy": "O 85%"}, {"frequency_cm-1": 523, "symmetry": "Au (∥ b)", "relative_intensity": 1, "raman_active": false, "kinetic_energy": "O 45%, Si 30%, V 25%"}, {"frequency_cm-1": 579, "symmetry": "Au (∥ b)", "relative_intensity": 20, "raman_active": false, "kinetic_energy": "O 90%"}, {"frequency_cm-1": 579, "symmetry": "Bu (⊥ b)", "relative_intensity": 22, "raman_active": false, "kinetic_energy": "O 57%, Si 24%, V 19%"}, {"frequency_cm-1": 589, "symmetry": "Bg", "relative_intensity": null, "raman_active": true, "kinetic_energy": "O 58%, Si 27%"}, {"frequency_cm-1": 596, "symmetry": "Ag", "relative_intensity": null, "raman_active": true, "kinetic_energy": "O 45%, Si 36%, V 19%"}, {"frequency_cm-1": 645, "symmetry": "Bu (⊥ b)", "relative_intensity": 16, "raman_active": false, "kinetic_energy": "O 53%, Si 42%"}, {"frequency_cm-1": 701, "symmetry": "Ag", "relative_intensity": null, "raman_active": true, "kinetic_energy": "O 57%, Si 42%"}, {"frequency_cm-1": 796, "symmetry": "Bg", "relative_intensity": null, "raman_active": true, "kinetic_energy": "O 65%, Si 32%", "motion": "stretches Si–O"}, {"frequency_cm-1": 814, "symmetry": "Bu (⊥ b)", "relative_intensity": 100, "raman_active": false, "kinetic_energy": "O 59%, Si 40%", "motion": "stretches Si–O"}, {"frequency_cm-1": 816, "symmetry": "Au (∥ b)", "relative_intensity": 0, "raman_active": false, "kinetic_energy": "Si 83%, O 17%", "motion": "stretches Si–O"}, {"frequency_cm-1": 822, "symmetry": "Au (∥ b)", "relative_intensity": 0, "raman_active": false, "kinetic_energy": "O 67%, Si 32%", "motion": "stretches Si–O"}, {"frequency_cm-1": 834, "symmetry": "Bg", "relative_intensity": null, "raman_active": true, "kinetic_energy": "Si 68%, O 31%", "motion": "stretches Si–O"}, {"frequency_cm-1": 853, "symmetry": "Bg", "relative_intensity": null, "raman_active": true, "kinetic_energy": "O 64%, Si 33%", "motion": "stretches Si–O"}, {"frequency_cm-1": 881, "symmetry": "Ag", "relative_intensity": null, "raman_active": true, "kinetic_energy": "O 66%, Si 34%", "motion": "stretches Si–O"}, {"frequency_cm-1": 900, "symmetry": "Bu (⊥ b)", "relative_intensity": 17, "raman_active": false, "kinetic_energy": "O 67%, Si 32%", "motion": "stretches Si–O"}, {"frequency_cm-1": 972, "symmetry": "Au (∥ b)", "relative_intensity": 97, "raman_active": false, "kinetic_energy": "O 78%, Si 22%", "motion": "stretches Si–O"}, {"frequency_cm-1": 1042, "symmetry": "Ag", "relative_intensity": null, "raman_active": true, "kinetic_energy": "O 77%, Si 22%", "motion": "stretches Si–O"}, {"frequency_cm-1": 1097, "symmetry": "Bu (⊥ b)", "relative_intensity": 63, "raman_active": false, "kinetic_energy": "O 74%, Si 26%", "motion": "stretches Si–O"}, {"frequency_cm-1": 1102, "symmetry": "Ag", "relative_intensity": null, "raman_active": true, "kinetic_energy": "O 74%, Si 26%", "motion": "stretches Si–O"}, {"frequency_cm-1": 1136, "symmetry": "Au (∥ b)", "relative_intensity": 18, "raman_active": false, "kinetic_energy": "O 89%", "motion": "stretches Si–O"}, {"frequency_cm-1": 1138, "symmetry": "Bg", "relative_intensity": null, "raman_active": true, "kinetic_energy": "O 89%", "motion": "stretches Si–O"}]}}, "structure": {"cell": {"a": 9.466, "b": 8.678, "c": 5.3, "beta": 110}, "sites": [["V", "4e", 0, 0.1018, 0.25], ["Si", "8f", 0.1999, 0.415, 0.2479], ["O", "8f", 0.1149, 0.0703, 0.6359], ["O", "8f", 0.1366, 0.2407, 0.2214], ["O", "8f", 0.1406, 0.4929, 0.9556]], "relaxed_in": "r²SCAN+U (U = 1 eV on V)", "starting_structure": "a calculated one from the Alexandria database"}, "ground_state": {"method": "r²SCAN+U", "program": "dft", "energy_above_hull_meV_per_atom": 64, "magnetic_order": "ferromagnetic", "kind_of_order_is_decided_in_this_method": false}, "notes_on_the_results": {"notes": ["The second strongest line, at 972 cm⁻¹, is 97% as strong as the strongest, so a small error could make them change places. No line or strength counts as a value, since the structure is unstable.", "The Born charges, as means over directions and each element's atoms, are 5.22 for V, 3.89 for Si and −2.17 for O. A line's dipole needn't follow from the mean Born charges, since their principal values run from 4.07 to 6.81 for V, from 2.82 to 5.26 for Si and from −5.11 to −1.00 for O.", "An imaginary frequency means that in r²SCAN+U the crystal would distort along that vibration. Moving the atoms along the vibration at 230i cm⁻¹ would lower the space group to P-1.", "The remaining notes are on the crystal's structure and ground state.", "The magnetic order is undecided, since the lowest states are too close to rank with confidence.", "The gap depends on the order: in r²SCAN+U and on the same k-points, another state, with opposed spins and no net moment, has a gap that is 0.06 eV wider."]}, "run_times": {"this_property": ["r²SCAN+U finite-difference Γ-point phonons with their ground state (18 atoms, 120 k-points, spin-polarised): 14 min on 16 vCPUs (AMD EPYC).", "r²SCAN+U single point with Berry-phase polarisation, 28 runs (18 atoms, 252 k-points, spin-polarised): 74 s to 3.4 min each on 16 vCPUs (AMD EPYC), summing to 66 min.", "HSE06 single point (18 atoms, 36 k-points, spin-polarised): 2.5 min on 16 vCPUs (AMD EPYC).", "HSE06 DFPT permittivity and Born charges with their ground state (18 atoms, 36 k-points, spin-polarised): 14 min on 32 vCPUs (AMD EPYC).", "Together these used 29 vCPU-hours."]}}